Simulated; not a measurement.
{"formula": "Ag4Zn2Al", "space_group": "Cmmm", "property": "electric field gradients and quadrupole couplings", "method": {"name": "r²SCAN", "program": "dft", "known_error": "In our tests on 74 crystals, 83 quadrupole couplings of various elements lay typically 10% from the measured ones, and within 25% four times in five, though small ones can be far off."}, "notes": ["The gradients are for atoms at rest. Vzz is the tensor's principal value of largest size. A coupling is the size of eQVzz/h, for the isotope's tabulated quadrupole moment Q (Stone, IAEA, INDC(NDS)-0833, 2021). A site's number counts its element's sites in the structure's order."], "caution": "Some of these results are doubtful; see the notes after them.", "structure": {"cell": {"a": 6.886, "b": 8.298, "c": 4.158}, "sites": [["Ag", "4e", 0.25, 0.25, 0], ["Ag", "4h", 0.2911, 0, 0.5], ["Zn", "4j", 0, 0.2238, 0.5], ["Al", "2a", 0, 0, 0]], "relaxed_in": "r²SCAN", "starting_structure": "a calculated one from the Alexandria database"}, "values": {"sites": {"Ag1": {"Vzz_1e21_V_per_m2": 5.25, "asymmetry": 0.51}, "Ag2": {"Vzz_1e21_V_per_m2": 1.16, "asymmetry": 0.44}, "Zn": {"Vzz_1e21_V_per_m2": 0.35, "asymmetry": 0.83, "isotope": "67Zn", "quadrupole_coupling_size_MHz": 1.02, "highest_NQR_line_MHz": 0.277}, "Al": {"Vzz_1e21_V_per_m2": 1.36, "asymmetry": 0.27, "Vzz_axis": "along c", "isotope": "27Al", "quadrupole_coupling_size_MHz": 4.82, "highest_NQR_line_MHz": 1.42}}}, "ground_state": {"method": "r²SCAN", "program": "dft", "energy_above_hull_meV_per_atom": 66, "magnetic_order": "none"}, "notes_on_the_results": {"notes": ["By Löwdin's projections, Al's p orbital along the axis of Vzz holds 1.03 electrons, and the two across it 1.09 each on average. These counts move charge from anions to cations, so they compare only between sites with like neighbours, and to about 0.03 electron. In our tests an imbalance of under 0.2 electron followed the gradient poorly.", "At Ag1, Ag2 and Zn, a coarser mesh of k-points may change the gradient by up to a quarter, or by 0.04 × 10²¹ V/m² where it is small.", "Where the asymmetry is near 1, Vzz's sign and axis say little."]}, "run_times": {"this_property": ["r²SCAN single point with electric field gradients, 2 runs (7 atoms): 10 s (1,600 k-points) and 22 s (3,380 k-points) on 16 vCPUs (AMD EPYC).", "r²SCAN single point (7 atoms, 720 k-points): 23 s on 4 vCPUs (AMD EPYC).", "Together these used 10 vCPU-minutes."]}}